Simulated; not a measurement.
{"formula": "Os2Si3", "space_group": "Pbcn", "property": "effective masses", "method": {"name": "r²SCAN without spin–orbit coupling or phonons, as the bare bands' conductivity masses, averaged over each edge's carriers at 300 K", "program": "The DFT code and BoltzTraP2 26.3.1", "known_error": "We have no test on the edges of a gap that may lie between d levels, whose masses depend strongly on the functional."}, "notes": ["A carrier's mass is the harmonic mean over directions.", "The distance to the next band is the least at one k-point, among the states within 0.1 eV of the edge.", "Spin–orbit coupling on its heavy atoms can change the masses markedly.", "The remaining notes are on the crystal's structure and ground state.", "In an intermetallic compound, boride, carbide or silicide of a transition metal, the gap in r²SCAN can be too wide as well as too narrow."], "caution": "The crystal's structure or ground state is in some doubt; see the notes after the results.", "structure": {"cell": {"a": 11.188, "b": 8.963, "c": 5.591}, "sites": [["Os", "4c", 0, 0.0374, 0.25], ["Os", "4c", 0, 0.577, 0.25], ["Os", "8d", 0.2449, 0.1871, 0.2377], ["Si", "8d", 0.0742, 0.2048, 0.9427], ["Si", "8d", 0.1324, 0.3965, 0.397], ["Si", "8d", 0.1804, 0.0636, 0.5895]], "relaxed_in": "r²SCAN", "starting_structure": "a calculated one from the Materials Project"}, "values": {"electron_mass_mₑ": 0.41, "electron_masses_by_direction_mₑ": {"along c": 0.18, "along b": 0.77, "along a": 2.5}, "electron_density_of_states_mass_mₑ": 0.62, "effective_density_of_conduction_states_at_300_K_per_cm3": 1.2e+19, "conduction_bottom_at": "Γ", "distance_to_the_next_conduction_band_eV": 0.0, "hole_mass_mₑ": 0.4, "hole_masses_by_direction_mₑ": {"along b": 0.21, "along a": 0.72, "along c": 0.76}, "hole_density_of_states_mass_mₑ": 0.48, "effective_density_of_valence_states_at_300_K_per_cm3": 8.4e+18, "valence_top_at": "Γ", "distance_to_the_next_valence_band_eV": 0.05}, "ground_state": {"method": "r²SCAN", "program": "dft", "energy_above_hull_meV_per_atom": 0, "magnetic_order": "none"}, "notes_on_the_results": {"notes": ["The remaining notes are on the crystal's structure and ground state.", "Learned potentials relaxed some other structures of this formula and put them higher, and DFT didn't calculate them, so one may still be lower."]}, "run_times": {"this_property": ["r²SCAN single point with band energies, 6 runs (40 atoms, 54 k-points): from 19 s (bands at 26 k-points) to 74 s (bands at 320 k-points) on 16 vCPUs (AMD EPYC), summing to 5.2 min.", "BoltzTraP2, band interpolation and Boltzmann transport (40 atoms, 12 bands, 542 irreducible k-points): 10 s on 4 vCPUs (AMD EPYC).", "Together these used 85 vCPU-minutes."]}}